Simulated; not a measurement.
{"formula": "Zr3IrPdAuZn3", "space_group": "P-6", "property": "orbital make-up of the electronic states", "method": {"name": "r²SCAN, with Löwdin's projections of the states", "program": "our DFT code", "known_error": "In our tests on 61 crystals, our DFT code and VASP agreed within 0.05 eV on a centre and 1 point on a share nine times in ten, but another choice of orbitals often changes a share by 10 to 60% of itself, and typically moves a centre by 0.1 eV, or by 0.3 for an early metal's d and 0.7 for a metal's p."}, "notes": ["Our DFT code projects the states on free atoms' orbitals, made orthogonal by Löwdin's method, and our own script averages over energy, so counts and shares are approximate.", "A shell's centre is the mean energy of the middle 80% of its filled states, over all its element's atoms, and its marks are the means around their 10% and 90% points. Its count includes its share of the bonds, so a formally empty shell has one too.", "In our tests against measurement (in arXiv:1505.05245 and arXiv:2007.11150), r²SCAN put the d states of Zn and Cd 1.6 to 3.2 eV too high.", "Energies are from the Fermi level, and states are counted down to −12 eV, or −17 for Zr 4d and Zn 3d. A shell may have gaps between its marks, so its centre is a mean and needn't be a level. Weight in a distant band can pull a mark far out, and the centre too.", "Densities of states are of both spins, and are converged to about 5%, except beside narrow peaks and in dips. Those at the Fermi level are averaged over about 0.1 eV, so beside a steep edge they take in its tail.", "The rest of the states lies in shells that aren't named, such as most elements' outer s, or in no orbital, as between the atoms. Most metals' empty p shells aren't projected on, so their neighbours' counts and shares take in part of that weight.", "These states are calculated without spin–orbit coupling, which would split Au 5d and Ir 5d."], "structure": {"cell": {"a": 7.277, "c": 3.434}, "sites": [["Zr", "3j", 0.0633, 0.3207, 0], ["Ir", "1b", 0, 0, 0.5], ["Pd", "1d", "1/3", "2/3", 0.5], ["Au", "1e", "2/3", "1/3", 0], ["Zn", "3k", 0.3953, 0.3379, 0.5]], "relaxed_in": "r²SCAN", "starting_structure": "a calculated one from the Open Quantum Materials Database"}, "values": {"filled_shells": {"Zr 4d": {"electrons_per_atom": 3.2, "centre_eV": -2.38, "lower_mark_eV": -5.5, "upper_mark_eV": -0.3}, "Ir 5d": {"electrons_per_atom": 8.0, "centre_eV": -3.32, "lower_mark_eV": -4.8, "upper_mark_eV": -1.8}, "Pd 4d": {"electrons_per_atom": 9.3, "centre_eV": -3.71, "lower_mark_eV": -4.7, "upper_mark_eV": -2.5}, "Au 5d": {"electrons_per_atom": 9.6, "centre_eV": -5.29, "lower_mark_eV": -7.0, "upper_mark_eV": -4.0}, "Zn 3d": {"electrons_per_atom": 9.9, "centre_eV": -7.32, "lower_mark_eV": -7.6, "upper_mark_eV": -6.7}}, "states_at_the_fermi_level_per_eV_per_atom": 0.48, "mean_states_per_eV_per_atom_in_ranges_from_the_fermi_level": {"−1.5 to 0 eV": 0.55, "−0.3 to 0 eV": 0.64, "0 to 0.3 eV": 0.56, "0 to 1.5 eV": 0.52}, "shares_at_the_fermi_level_percent": {"Zr 4d": 55, "Ir 5d": 5, "Pd 4d": 3, "Au 5d": 1, "Zn 3d": 1, "the rest": 35}, "states_at_the_fermi_level_per_eV_per_atom_of_its_element": {"Zr 4d": 0.8, "Ir 5d": 0.2, "Pd 4d": 0.12, "Au 5d": 0.063, "Zn 3d": 0.008}}, "ground_state": {"method": "r²SCAN", "program": "our DFT code", "energy_above_hull_meV_per_atom": 0, "magnetic_order": "none"}, "notes_on_the_results": {"notes": ["Within 1.5 eV of the Fermi level the density of states, per eV and atom and averaged over about 0.1 eV, is highest (0.89) at +1.30 eV. Within 1.5 eV of the Fermi level it is lowest (0.28) at +0.60 eV."]}, "run_times": {"this_property": ["Our DFT code, r²SCAN single point with density of states (9 atoms, 360 k-points, 2,299-point k-mesh for the density of states): 36 s on 16 vCPUs (AMD EPYC)."]}}